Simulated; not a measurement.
{"formula": "Y2SnSb", "space_group": "Cmcm", "property": "orbital make-up of the electronic states", "method": {"name": "r²SCAN+rVV10, with Löwdin's projections of the states", "program": "our DFT code", "known_error": "In our tests on 61 crystals, our DFT code and VASP agreed within 0.05 eV on a centre and 1 point on a share nine times in ten, but another choice of orbitals often changes a share by 10 to 60% of itself, and typically moves a centre by 0.1 eV, or by 0.3 for an early metal's d and 0.7 for a metal's p."}, "notes": ["Our DFT code projects the states on free atoms' orbitals, made orthogonal by Löwdin's method, and our own script averages over energy, so counts and shares are approximate.", "A shell's centre is the mean energy of the middle 80% of its filled states, over all its element's atoms, and its marks are the means around their 10% and 90% points. Its count includes its share of the bonds, so a formally empty shell has one too.", "Energies are from the Fermi level, and states are counted down to −17 eV. A shell may have gaps between its marks, so its centre is a mean and needn't be a level. Weight in a distant band can pull a mark far out, and the centre too.", "Densities of states are of both spins, and are converged to about 5%, except beside narrow peaks and in dips. Those at the Fermi level are averaged over about 0.1 eV, so beside a steep edge they take in its tail.", "The rest of the states lies in shells that aren't named, such as most elements' outer s, or in no orbital, as between the atoms. Most metals' empty p shells aren't projected on, so their neighbours' counts and shares take in part of that weight.", "The d shell of Y is wide enough to take in part of the neighbours' states, so its weight in the filled states and at the Fermi level can be too high.", "These states are calculated without spin–orbit coupling, which would split Sb 5p and Sn 5p."], "values": {"filled_shells": {"Y 4d": {"electrons_per_atom": 2.1, "centre_eV": null, "lower_mark_eV": null, "upper_mark_eV": -0.4}, "Sn 5s": {"electrons_per_atom": 1.4, "centre_eV": -7.56, "lower_mark_eV": -9.2, "upper_mark_eV": -4.9}, "Sn 5p": {"electrons_per_atom": 2.9, "centre_eV": -2.38, "lower_mark_eV": -5.0, "upper_mark_eV": -0.8}, "Sb 5s": {"electrons_per_atom": 1.5, "centre_eV": -9.27, "lower_mark_eV": -9.8, "upper_mark_eV": -8.5}, "Sb 5p": {"electrons_per_atom": 3.9, "centre_eV": -2.41, "lower_mark_eV": -3.7, "upper_mark_eV": -1.4}}, "states_at_the_fermi_level_per_eV_per_atom": 0.35, "mean_states_per_eV_per_atom_in_ranges_from_the_fermi_level": {"−1.5 to 0 eV": 0.39, "−0.3 to 0 eV": 0.4, "0 to 0.3 eV": 0.29, "0 to 1.5 eV": 0.42}, "shares_at_the_fermi_level_percent": {"Y 4d": 68, "Sn 5p": 24, "Sb 5p": 5, "the rest": 3}, "states_at_the_fermi_level_per_eV_per_atom_of_its_element": {"Y 4d": 0.47, "Sn 5s": 0.004, "Sn 5p": 0.33, "Sb 5s": 0.001, "Sb 5p": 0.069}}, "structure": {"cell": {"a": 4.454, "b": 23.763, "c": 4.305}, "sites": [["Y", "4c", 0, 0.0625, 0.25], ["Y", "4c", 0, 0.3164, 0.25], ["Sn", "4c", 0, 0.4536, 0.25], ["Sb", "4c", 0, 0.1879, 0.25]], "relaxed_in": "r²SCAN+rVV10", "starting_structure": "a calculated one from the Alexandria database"}, "ground_state": {"method": "r²SCAN+rVV10", "program": "our DFT code", "energy_above_hull_meV_per_atom": 14, "magnetic_order": "none"}, "notes_on_the_results": {"notes": ["Part of Y 4d lies far down, among the s bands, which pull its lower mark down to −7.0 eV, and can pull its centre too, which comes out at −2.23 eV, so neither is given as a value.", "Within 1.5 eV of the Fermi level the density of states, per eV and atom and averaged over about 0.1 eV, is highest (0.92) at the lower end of that range. Within 1.5 eV of the Fermi level it is lowest (0.17) at −0.85 eV."]}, "run_times": {"this_property": ["Our DFT code, r²SCAN+rVV10 single point with density of states (8 atoms, 8×8×8 k-mesh, 15×15×15 k-mesh for the density of states): 49 s on 16 vCPUs (AMD EPYC)."]}}